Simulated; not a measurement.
{"formula": "LaMoBO6", "space_group": "P2_1/c", "property": "refractive index and optical absorption", "method": {"name": "r²SCAN by independent particles, moved to HSE06's gap, without excitons, local fields, phonons or spin–orbit coupling", "program": "dft", "known_error": "In our tests on 54 crystals with direct gaps over 1.2 eV, it missed the refractive index measured below the gap by 3% on average, while Abbe numbers were about a quarter too high, and absorption near the edge was often only half the measured."}, "notes": ["r²SCAN misplaces the f levels of La, so the transitions from or to them are unreliable.", "The onsets share the error of HSE06's gap. In our tests on 35 oxides of early transition metals to which it gave over 4 eV, HSE06's gap was always wider than the measured one, mostly an edge of absorption, by 1.0 eV on average.", "Coordinates of k are in the reciprocal axes of the conventional cell.", "The remaining notes are on the crystal's structure and ground state.", "In a wide-gap oxide of Ti, V, Nb, Ta, Mo or W, the gap in r²SCAN is typically 0 to 15% below the measured edge of absorption, by our tests."], "values": {"refractive_index_at_long_wavelengths": 2.01, "electronic_permittivity": 4.02, "refractive_index_at_589_nm": 2.05, "refractive_index_at_589_nm_by_polarisation": {"along b": 2.04, "along c": 2.05, "perpendicular to the bc plane": 2.06}, "birefringence_at_long_wavelengths": 0.015, "birefringence_at_589_nm": 0.016, "abbe_number": 32, "onset_of_direct_absorption_at_1_per_μm_eV": 5.39, "onset_above_band_gap_eV": 0.28, "onset_of_direct_absorption_at_10_per_μm_eV": 5.55, "direct_absorption_at_589_nm_per_μm": 0, "efficiency_of_an_ideal_solar_cell_0.5_μm_thick_by_direct_absorption_percent": 0.0}, "structure": {"cell": {"a": 10.304, "b": 4.169, "c": 23.809, "beta": 115.16}, "sites": [["La", "4e", 0.1687, 0.2155, 0.4848], ["La", "4e", 0.3321, 0.7469, 0.7648], ["Mo", "4e", 0.0346, 0.6961, 0.8397], ["Mo", "4e", 0.4663, 0.1713, 0.9097], ["B", "4e", 0.1928, 0.6651, 0.5954], ["B", "4e", 0.3054, 0.1656, 0.6539], ["O", "4e", 0.0333, 0.2217, 0.347], ["O", "4e", 0.0889, 0.7307, 0.0428], ["O", "4e", 0.1025, 0.7165, 0.4224], ["O", "4e", 0.1492, 0.215, 0.2082], ["O", "4e", 0.1506, 0.7191, 0.305], ["O", "4e", 0.2296, 0.1591, 0.1003], ["O", "4e", 0.2683, 0.6588, 0.149], ["O", "4e", 0.3498, 0.741, 0.0418], ["O", "4e", 0.3508, 0.2457, 0.4446], ["O", "4e", 0.3989, 0.2411, 0.3272], ["O", "4e", 0.4094, 0.2344, 0.207], ["O", "4e", 0.4684, 0.747, 0.4026]], "relaxed_in": "r²SCAN", "starting_structure": "a measured one from the Crystallography Open Database"}, "ground_state": {"method": "r²SCAN", "program": "dft", "energy_above_hull_meV_per_atom": 1, "magnetic_order": "none"}, "notes_on_the_results": {"notes": ["Every transition is moved up by 1.11 eV, which makes the least direct gap 5.36 eV, as in HSE06. The band gap in HSE06 is 5.11 eV, and without phonons nothing is absorbed between the two.", "The transition across r²SCAN's least direct gap, at a point near k = (0.25, 0, −0.42), is weak: its Kane energy 2|p|²/m is 0.07 eV, as a mean over polarisations. Several states lie at each end, and the Kane energy is summed over those at one end. The first transition at that point whose mean Kane energy is 1 eV or more lies 0.42 eV higher.", "Some polarisation reaches 1 per μm at 5.36 eV, and at 5.47 eV all of them do, a spread of 0.11 eV. The first polarisation lies at 20° from c and the last along b, 90° apart.", "Up to 12 eV, the mean ε₂, smoothed by 0.1 eV, has peaks of 7.0 at 5.9 eV and 5.0 at 9.1 eV."]}, "run_times": {"this_property": ["HSE06 single point with band energies (72 atoms, 6 k-points, bands at 9 k-points): 1.9 min on 32 vCPUs (AMD EPYC).", "r²SCAN single point with independent-particle optics, 2 runs (72 atoms, 20 k-points): 84 s (1 k-point for the optics, 255 empty bands) and 26 min (339 empty bands, k·p interpolation between the k-points) on 16 vCPUs (AMD EPYC).", "Together these used 8.2 vCPU-hours."]}}